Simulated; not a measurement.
{"formula": "As2Te3", "space_group": "P2_1/m", "property": "Seebeck coefficient against doping and temperature", "of": {"carriers": "holes"}, "method": {"name": "Boltzmann equation at a constant relaxation time, on r²SCAN's bands with spin–orbit coupling and without rVV10", "program": "The DFT code and BoltzTraP2 26.3.1", "known_error": "In our tests on 18 doped crystals with gaps under 1 eV in r²SCAN, it missed 76 measured coefficients by 24 μV/K in the median, and nine in ten by under 100."}, "notes": ["BoltzTraP2 interpolated the bands from 620 k-points that symmetry leaves distinct, and misses further points near the edges by about 4 meV.", "The undoped values hang on the gap, and the coefficient above all on the assumption that electrons and holes have the same relaxation time. At 300 K they hold only for a perfect crystal, since a real one's defects can outnumber so few carriers.", "Each mass is that of one parabolic band with as many holes and the same conductivity or Seebeck coefficient. Those are of the holes alone, and count the undoped crystal's own among them.", "The values without an axis are for grains of all orientations side by side. In so low a symmetry the axes are the conductivity's principal ones, which are found anew at each doping and temperature.", "While one sign of carrier conducts, the coefficient depends on how the relaxation time changes with energy, and not on its length. The second set of values has scattering in proportion to the density of states, which in doped crystals missed measurements by more, nearly always falling short, and sometimes had the wrong sign.", "Doping only moves the Fermi level in the static crystal's bands, which is crude at 10²¹ per cm³. Phonon drag and polarons are left out, and whether the crystal can be so doped or so heated isn't calculated.", "The remaining notes are on the crystal's structure and ground state.", "A real form can lie above another if it is made at high pressure or temperature. DFT can also misrank two forms, as r²SCAN puts rutile above anatase, and hcp Co above bcc.", "With spin–orbit coupling a gap in r²SCAN+rVV10 is usually too narrow, so it needn't be nearer the real one than the gap without."], "caution": "Some of these results are doubtful; see the notes after them.", "values": {"net_doping_per_cm3": [1e+18, 1e+19, 1e+20, 1e+21], "seebeck_coefficient_microvolt_per_K": {"300 K": [442, 257, 112, 41], "600 K": [28, 299, 202, 80], "900 K": [-5, 64, 234, 113]}, "seebeck_coefficient_with_scattering_by_density_of_states_microvolt_per_K": {"300 K": [340, 164, 38, 2], "600 K": [-57, 174, 101, 15], "900 K": [-46, -7, 121, 34]}, "seebeck_coefficient_by_axis_microvolt_per_K": {"best conducting": {"300 K": [431, 246, 107, 40], "600 K": [38, 303, 196, 78], "900 K": [-1, 71, 232, 109]}, "second": {"300 K": [453, 267, 113, 49], "600 K": [-72, 274, 215, 92], "900 K": [-67, 3, 237, 124]}, "third": {"300 K": [455, 270, 123, 35], "600 K": [161, 316, 197, 71], "900 K": [87, 140, 234, 105]}}, "conductivity_over_relaxation_time_1e18_per_ohm_m_s": {"300 K": [0.12, 1.1, 9.0, 49], "600 K": [0.52, 0.95, 7.3, 46], "900 K": [2.5, 2.5, 6.3, 42]}, "conductivity_over_relaxation_time_by_axis_1e18_per_ohm_m_s": {"best conducting": {"300 K": [0.19, 1.8, 13, 70], "600 K": [0.73, 1.4, 11, 64], "900 K": [3.5, 3.5, 8.9, 58]}, "second": {"300 K": [0.084, 0.82, 7.0, 43], "600 K": [0.51, 0.76, 5.8, 42], "900 K": [2.5, 2.5, 5.4, 39]}, "third": {"300 K": [0.079, 0.78, 6.8, 34], "600 K": [0.32, 0.7, 5.5, 32], "900 K": [1.5, 1.6, 4.6, 29]}}, "undoped_seebeck_coefficient_microvolt_per_K": {"300 K": -120, "600 K": -40, "900 K": -13}, "undoped_seebeck_coefficient_with_scattering_by_density_of_states_microvolt_per_K": {"300 K": -254, "600 K": -99, "900 K": -50}, "undoped_seebeck_coefficient_by_axis_microvolt_per_K": {"best conducting": {"300 K": -89, "600 K": -35, "900 K": -9}, "second": {"300 K": -306, "600 K": -136, "900 K": -74}, "third": {"300 K": 147, "600 K": 111, "900 K": 81}}, "undoped_conductivity_over_relaxation_time_1e18_per_ohm_m_s": {"300 K": 0.01, "600 K": 0.52, "900 K": 2.5}, "undoped_conductivity_over_relaxation_time_by_axis_1e18_per_ohm_m_s": {"best conducting": {"300 K": 0.015, "600 K": 0.73, "900 K": 3.5}, "second": {"300 K": 0.011, "600 K": 0.53, "900 K": 2.6}, "third": {"300 K": 0.0056, "600 K": 0.31, "900 K": 1.5}}, "undoped_carriers_of_each_sign_per_cm3": {"300 K": 3.5e+16, "600 K": 2.8e+18, "900 K": 1.9e+19}, "fermi_level_below_the_valence_band_top_eV": {"300 K": [-0.06, 0.0, 0.1, 0.27], "600 K": [-0.14, -0.08, 0.05, 0.26], "900 K": [-0.15, -0.13, -0.01, 0.23]}, "conductivity_mass_in_electron_masses": {"300 K": [0.24, 0.25, 0.31, 0.57], "600 K": [0.34, 0.34, 0.39, 0.61], "900 K": [0.45, 0.46, 0.48, 0.68]}, "seebeck_mass_in_electron_masses": {"300 K": [0.69, 0.72, 0.9, 1.4], "600 K": [0.94, 0.96, 1.1, 1.4], "900 K": [1.1, 1.1, 1.2, 1.4]}, "highest_power_factor_over_relaxation_time_1e10_W_per_m_K2_s": {"300 K": 12, "600 K": 35, "900 K": 56}, "doping_at_that_power_factor_per_cm3": {"300 K": 2e+20, "600 K": 3e+20, "900 K": 6e+20}, "seebeck_coefficient_at_that_power_factor_microvolt_per_K": {"300 K": 81, "600 K": 130, "900 K": 145}, "with_a_coefficient_of_at_least_100_microvolt_per_K": {"highest_power_factor_over_relaxation_time_1e10_W_per_m_K2_s": {"300 K": 12}, "doping_at_that_power_factor_per_cm3": {"300 K": 1e+20}, "seebeck_coefficient_at_that_power_factor_microvolt_per_K": {"300 K": 100}}, "gap_of_these_bands_eV": 0.28}, "structure": {"cell": {"a": 7.008, "b": 16.234, "c": 10.328, "beta": 103.06}, "sites": [["As", "2e", 0.386, 0.25, 0.2093], ["As", "2e", 0.6016, 0.25, 0.8171], ["As", "4f", 0.1007, 0.1293, 0.821], ["As", "4f", 0.1053, 0.6209, 0.8076], ["As", "4f", 0.4005, 0.5091, 0.177], ["Te", "2a", 0, 0, 0], ["Te", "2e", 0.208, 0.25, 0.6577], ["Te", "2e", 0.7707, 0.25, 0.3475], ["Te", "2e", 0.9923, 0.25, 0.9927], ["Te", "4f", 0.2181, 0.0007, 0.6581], ["Te", "4f", 0.2716, 0.1243, 0.3479], ["Te", "4f", 0.2895, 0.6249, 0.342], ["Te", "4f", 0.4941, 0.1256, 0.993]], "relaxed_in": "r²SCAN+rVV10", "starting_structure": "a calculated one from the Materials Project"}, "ground_state": {"method": "r²SCAN+rVV10", "program": "dft", "energy_above_hull_meV_per_atom": 16, "magnetic_order": "none"}, "notes_on_the_results": {"notes": ["The undoped crystal's own electrons and holes change the coefficient by 10 μV/K or more up to 10¹⁹ per cm³ at 600 K and up to 10²⁰ at 900 K, and the second set's often at heavier doping and lower temperature too. Those values, of which some even have their sign reversed, hang on the gap, and on giving electrons and holes the same relaxation time. r²SCAN usually makes a gap too narrow. In the DFT code and without spin–orbit coupling, HSE06 gives these bands a gap of 0.62 eV.", "The bands have a gap of 0.28 eV, against a gap of 0.41 eV without spin–orbit coupling.", "Within 0.3 eV of their top, the valence bands have maxima at a point near k = (0.13, 0.5, −0.44) (2 valleys), at a point near k = (0.23, 0, 0.33) (2 valleys, 0.03 eV lower), at a point near k = (0.12, 0.5, −0.47) (2 valleys, 0.06 eV lower), at Γ (one valley, 0.12 eV lower) and further off at other points. Here k is in the reciprocal axes of the conventional cell. Valleys with a barrier of under 15 meV between them count as one.", "The highest power factor is sought among the dopings of 10¹⁷ to 10²¹ per cm³ that give the coefficient the carriers' own sign, and leave the Fermi level within 0.5 eV of the gap. At 300 K its coefficient is under 100 μV/K in size, so the carriers' own conduction of heat would leave a poor thermoelectric.", "The remaining notes are on the crystal's structure and ground state.", "The crystal lies 16 meV per atom above another structure of this formula, a measured one (COD 9017478) in space group C2/m, whose strongest bonds, judged by their lengths, form chains.", "The ground state's band edges weren't searched for again with spin–orbit coupling, so its gap with that may be too wide.", "In r²SCAN+rVV10, a gap as narrow as this crystal's is often half the real one, or less."]}, "run_times": {"this_property": ["r²SCAN single point (40 atoms, 12 k-points): 56 s on 4 vCPUs (Intel Xeon 6975P-C).", "r²SCAN single point (40 atoms, 40 k-points): 37 s on 16 vCPUs (AMD EPYC).", "r²SCAN single point with band energies, 3 runs (40 atoms, 24 k-points): from 5 s (bands at 75 k-points) to 5 s (bands at 94 k-points) on one H100 GPU, summing to 15 s.", "r²SCAN single point with band energies (40 atoms, 24 k-points, bands at 34 k-points): 1.8 min on 4 vCPUs (AMD EPYC 9R45).", "r²SCAN+SOC single point with band energies, 12 runs (40 atoms, 24 k-points): from 2.5 min (bands at 17 k-points) to 7.8 min (bands at 58 k-points) on 16 vCPUs, summing to 72 min.", "BoltzTraP2, band interpolation and Boltzmann transport (40 atoms, 32 bands, 620 irreducible k-points): 14 s on 4 vCPUs (AMD EPYC).", "BoltzTraP2, band interpolation and search for valleys (40 atoms, 32 bands, 620 irreducible k-points): 8 s on 4 vCPUs (AMD EPYC).", "Together these used 20 vCPU-hours and 15 s of an H100."]}}